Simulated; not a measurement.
{"formula": "Pd16S7", "space_group": "I-43m", "property": "vacancy", "of": {"defect": "S vacancy", "site": ["S", "6b", 0, 0.5, 0.5], "charge": 0}, "method": {"name": "r²SCAN supercell, relaxed in a fixed cell", "program": "dft", "known_error": "In 25 pure metals the vacancy's energy was 0.3 eV from the measured one on average and up to 1.1 eV off; no alloy or metallic compound was checked, and of magnetic compounds only two oxides, whose O vacancies were 0.3 and 0.9 eV too high."}, "notes": ["It is in a supercell of 92 atoms that repeats every 12.7 Å.", "In the compound the chemical potential of S is at most its element's, and wherever it is lower, the vacancy costs less by as much.", "An element's sites are numbered in the order in which the structure lists them."], "values": {"formation_energy_with_its_atom_put_in_its_element_eV": 2.77, "the_same_with_no_atom_moved_eV": 2.91, "element_as": "orthorhombic S₈ (space group Fddd)", "change_of_net_moment_muB": 0.0}, "structure": {"cell": {"a": 8.986}, "sites": [["Pd", "8c", 0.1159, 0.1159, 0.1159], ["Pd", "24g", 0.1692, 0.1692, 0.4175], ["S", "6b", 0, 0.5, 0.5], ["S", "8c", 0.3438, 0.3438, 0.3438]], "relaxed_in": "r²SCAN", "starting_structure": "a measured one from the Crystallography Open Database"}, "ground_state": {"method": "r²SCAN", "program": "dft", "energy_above_hull_meV_per_atom": 0, "magnetic_order": "none"}, "notes_on_the_results": {"notes": ["Of the sites that DFT relaxed, the cheapest is S1.", "Relaxing moves the nearest atoms: 4 Pd by 0.07 Å inwards on average.", "A learned potential (PET-OMat) gave DFT its first guesses. It also pushed the atoms around this vacancy to look for other minima, and the lowest that it reached in that way led DFT to a higher form. Also relaxed: S2 from its first guess, 0.03 eV higher (its largest move is Pd's 0.10 Å); S1 from a pushed guess, 0.10 eV higher (its largest move is Pd's 1.10 Å and its shortest new contact is Pd–Pd at 2.71 Å); S2 from a pushed guess, 0.19 eV higher (its largest move is S's 1.92 Å and its shortest new contact is Pd–S at 2.38 Å). Part of that comparison is only on the relaxation's coarser k-points."]}, "run_times": {"this_property": ["The learned potential PET-OMat, relaxations of a supercell with a vacancy (91 atoms, 2 defect positions): 41 s on 16 vCPUs (AMD EPYC).", "r²SCAN relaxation in a fixed cell, 5 runs (16 k-points): from 67 s (92 atoms, 4 steps) to 2.6 min (91 atoms, 5 steps) on 16 vCPUs (AMD EPYC), summing to 9.1 min.", "r²SCAN single point, 13 runs (91 atoms): from 49 s (16 k-points) to 9.1 min (5×5×5 k-mesh) on 16 vCPUs (AMD EPYC), summing to 44 min.", "r²SCAN single point, 2 runs (23 atoms): 21 s (4×4×4 k-mesh) and 47 s (500 k-points) on 4 vCPUs.", "Together these used 14 vCPU-hours.", "Its runs, timed or not, include those on the perfect crystal, but not any shared ones behind its element's energy."]}}